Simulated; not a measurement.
{"formula": "K2TlBr3", "space_group": "Immm", "property": "phonon spectrum", "method": {"name": "harmonic phonons by finite displacements in r²SCAN+rVV10", "program": "The DFT code for the forces and phonopy 4.13 for the dynamical matrices, with our own scripts for the force constants, their interpolation and the sums", "known_error": "In our tests of r²SCAN on insulators without moments, the highest optical frequency at Γ, without any longitudinal shift, was typically 1.3% from the measured one (91 crystals) and the entropy at 298 K 1.2% (62), with nine in ten within about 6 and 4%, but one soft polar mode was 30% too low. Those tests had phonopy's usual interpolation, and not this one, which hasn't been tested against measurement. It's least sure for the softest sound waves, which it can make too stiff or too soft, and so for the displacements, above all in layers, chains or molecules."}, "notes": ["The force constants are from frozen waves at 12 distinct wavevectors, on a superlattice that is at least 16 Å across. One further wave was calculated apart, and the interpolation doesn't use it.", "The LO–TO splitting is from Born charges and ε∞ found by perturbation theory with r²SCAN.", "The optical frequencies at Γ are without the shift of the longitudinal modes.", "The sums over the modes are given whether or not the crystal survives to each temperature, and leave out anharmonicity and thermal expansion.", "An instability between the calculated wavevectors could be missed, as could a weak one to a uniform strain.", "The Debye temperature is that of a Debye spectrum with the same mean frequency, and can lie far from the usual one, which rests on the sound waves.", "Wavevectors q are in the reciprocal axes of the conventional cell.", "The vibrations are calculated without spin–orbit coupling, which can shift them with such heavy atoms.", "The remaining notes are on the crystal's structure and ground state.", "Without spin–orbit coupling, the gap in r²SCAN+rVV10 of a halide of Tl or Pb is typically about 10% too narrow.", "With spin–orbit coupling a gap in r²SCAN+rVV10 is usually too narrow, so it needn't be nearer the real one than the gap without."], "structure": {"cell": {"a": 4.626, "b": 6.557, "c": 13.975}, "sites": [["K", "4i", 0, 0, 0.3349], ["Tl", "2a", 0, 0, 0], ["Br", "2d", 0.5, 0, 0.5], ["Br", "4j", 0.5, 0, 0.1705]], "relaxed_in": "r²SCAN+rVV10", "starting_structure": "a calculated one from the Alexandria database"}, "values": {"has_imaginary_modes": false, "highest_frequency_cm-1": 161, "optical_frequencies_at_gamma_cm-1": [36, 43, 57, 62, 64, 68, 70, 81, 88, 117, 124, 124, 126, 129, 131], "highest_longitudinal_frequency_at_gamma_cm-1": 161, "frequencies_at_zone_boundary_cm-1": {"q = (0, 0, 1)": [19, 26, 26, 27, 40, 55, 58, 61, 65, 73, 73, 98, 115, 124, 126, 130, 136, 154], "q = (1/2, 0, 1/2)": [21, 26, 38, 38, 42, 54, 64, 67, 70, 71, 84, 86, 118, 126, 126, 128, 134, 136], "q = (0, 1/2, 1/2)": [27, 32, 40, 48, 52, 57, 71, 77, 77, 84, 89, 99, 115, 117, 123, 126, 135, 145], "q = (1/2, 1/2, 0)": [36, 37, 51, 59, 62, 63, 70, 76, 78, 81, 88, 99, 113, 114, 116, 130, 136, 137]}, "dispersion_cm-1": {"(ζ, 0, 0)": {"ζ = 0": [0, 0, 0, 36, 48, 57, 62, 65, 68, 77, 81, 88, 117, 124, 126, 129, 131, 158], "ζ = 1/4*": [15, 34, 35, 36, 51, 52, 58, 67, 70, 75, 80, 86, 118, 125, 128, 128, 129, 152], "ζ = 1/2": [21, 34, 34, 38, 42, 56, 64, 64, 68, 71, 79, 93, 115, 126, 126, 129, 134, 136], "ζ = 3/4*": [18, 25, 27, 28, 47, 53, 59, 67, 70, 71, 93, 95, 124, 125, 126, 129, 130, 133], "ζ = 1": [19, 26, 26, 27, 40, 55, 58, 61, 65, 73, 73, 98, 115, 124, 126, 130, 136, 154]}, "(0, ζ, 0)": {"ζ = 0": [0, 0, 0, 37, 43, 57, 62, 68, 70, 81, 86, 88, 117, 124, 126, 129, 131, 155], "ζ = 1/4*": [11, 12, 39, 43, 57, 57, 67, 69, 70, 80, 86, 94, 117, 122, 124, 130, 132, 149], "ζ = 1/2": [20, 21, 42, 51, 56, 64, 72, 74, 76, 84, 89, 96, 116, 117, 124, 125, 135, 144], "ζ = 3/4*": [25, 26, 39, 41, 48, 60, 62, 70, 73, 77, 82, 89, 115, 120, 123, 126, 140, 151], "ζ = 1": [19, 26, 26, 27, 40, 55, 58, 61, 65, 73, 73, 98, 115, 124, 126, 130, 136, 154]}, "(0, 0, ζ)": {"ζ = 0": [0, 0, 0, 36, 43, 57, 65, 66, 68, 70, 88, 88, 117, 124, 124, 129, 131, 161], "ζ = 1/4*": [6, 13, 16, 35, 42, 57, 60, 61, 65, 75, 85, 92, 116, 124, 125, 129, 131, 160], "ζ = 1/2": [11, 24, 30, 32, 40, 50, 57, 57, 65, 77, 82, 97, 115, 124, 126, 129, 132, 158], "ζ = 3/4*": [16, 27, 29, 31, 39, 50, 58, 58, 65, 75, 77, 98, 115, 124, 126, 129, 134, 155], "ζ = 1": [19, 26, 26, 27, 40, 55, 58, 61, 65, 73, 73, 98, 115, 124, 126, 130, 136, 154]}}, "density_of_states": {"bin_width_cm-1": 10, "percent_of_modes": [0, 1, 5, 9, 7, 9, 11, 12, 8, 5, 0, 8, 14, 8, 2, 1]}, "mean_frequency_cm-1": 82, "mean_frequency_by_element_cm-1": {"K": 113, "Tl": 43, "Br": 75}, "debye_temperature_of_the_mean_frequency_K": 158, "widest_gap_cm-1": 13, "branch_groups": [{"branches": 12, "range_cm-1": [0, 99], "kinetic_energy_percent": {"Br": 65, "Tl": 25, "K": 10}}, {"branches": 6, "range_cm-1": [112, 161], "kinetic_energy_percent": {"K": 80, "Br": 20}}], "zero_point_energy_meV_per_atom": 15.3, "vibrational_free_energy_meV_per_atom": {"50 K": 13, "100 K": 3, "200 K": -33, "298 K": -80, "600 K": -270, "1000 K": -583}, "vibrational_entropy_J_per_K_mol_atoms": {"50 K": 12.1, "100 K": 25.4, "200 K": 41.5, "298 K": 51.2, "600 K": 68.5, "1000 K": 81.2}, "isochoric_heat_capacity_J_per_K_mol_atoms": {"50 K": 15.9, "100 K": 21.9, "200 K": 24.1, "298 K": 24.6, "600 K": 24.8, "1000 K": 24.9}, "isochoric_specific_heat_at_298_K_J_per_g_K": 0.282, "mean_on_site_force_constant_N_per_m": {"K": 32, "Tl": 27, "Br": 30}, "rms_displacement_along_one_axis_at_298_K_Å": {"K": 0.173, "Tl": 0.18, "Br": 0.176}, "rms_displacement_along_one_axis_at_0_K_Å": {"K": 0.067, "Tl": 0.048, "Br": 0.058}, "rms_displacement_by_axis_at_298_K_Å": {"K": {"a": 0.171, "b": 0.175, "c": 0.173}, "Tl": {"a": 0.187, "b": 0.174, "c": 0.179}, "Br": {"a": 0.176, "b": 0.177, "c": 0.175}}}, "ground_state": {"method": "r²SCAN+rVV10", "program": "dft", "energy_above_hull_meV_per_atom": 11, "magnetic_order": "none"}, "notes_on_the_results": {"notes": ["For the interpolation, each force constant, apart from the dipoles' part, which is summed by Ewald's method, is shared among its pair's periodic images, with weights that fall as the seventh power of their distance, and the shares are then adjusted to meet Born and Huang's conditions of rotational invariance and zero stress. That leaves the modes at the superlattice's own wavevectors as they were calculated.", "Calculated apart, the lowest mode is 14 cm⁻¹ at q = (1/5, 0, 1/5), where the interpolation gives 12.", "The zone's boundary is listed only where a wave doubles the cell. The softest mode there has 61% of its kinetic energy on Tl and 36% on Br, and moves the atoms mostly along b. Br moves furthest.", "The dispersion's lines are in the reciprocal axes of the conventional cell, and run from Γ up to the wave that doubles the primitive cell. A point with * is interpolated, which is least sure for the lowest branches, and can make a real mode imaginary, or an imaginary one real. At ζ = 0 the longitudinal modes have their shift for that direction."]}, "run_times": {"this_property": ["r²SCAN+rVV10 single point, 10 runs (6 atoms): from 10 s to 30 s (both of those: 96 k-points) on 4 vCPUs (Intel Xeon), summing to 3.1 min.", "r²SCAN+rVV10 single point, 62 runs: from 8 s (12 atoms, 48 k-points) to 49 s (24 atoms, 24 k-points) on 16 vCPUs (Intel Xeon), summing to 20 min.", "r²SCAN DFPT permittivity and Born charges with their ground state (6 atoms, 48 k-points, 324-point k-mesh for the density and further k-points of its own for the field's response): 1.7 min on 4 vCPUs (Intel Xeon).", "phonopy, phonon spectrum and thermal properties from given force constants (6 atoms): 4 s on 4 vCPUs (AMD EPYC).", "phonopy, phonon spectrum and thermal properties from given force constants (6 atoms): 9 s on 1 vCPU (Intel Xeon).", "phonopy, phonon density of states from given force constants (6 atoms): 4 s on 1 vCPU (Intel Xeon).", "phonopy, phonon dispersion from given force constants (6 atoms): 1 s on 1 vCPU (Intel Xeon).", "Together these used 5.6 vCPU-hours."]}}